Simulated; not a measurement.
{"formula": "PtRuO4", "space_group": "Cmmm", "property": "electric field gradients and quadrupole couplings", "method": {"name": "r²SCAN", "program": "dft", "known_error": "In our tests on 74 crystals, none a known magnet or with a U, 83 quadrupole couplings lay typically 10% from the measured ones, but small ones can be far off, and in four salts with nearly degenerate d orbitals Fe's Mössbauer splittings were mostly 1.6 to 3 times too large."}, "notes": ["The gradients are for atoms at rest. Vzz is the tensor's principal value of largest size. A coupling is the size of eQVzz/h, for the isotope's tabulated quadrupole moment Q (Stone, IAEA, INDC(NDS)-0833, 2021). A site's number counts its element's sites in the structure's order.", "Spin–orbit coupling is left out, which can move the gradients at and beside Pt. In our tests it moved some heavy elements' by next to nothing, and Bi's in Bi₂Se₃ by over half.", "The gradients are those of the magnetic state, whose order, uneven filling of the orbitals or slight distortion can give a site a gradient or an asymmetry that the structure's symmetry forbids. Where it makes a site's atoms differ, the largest is given. An NQR line leaves out the hyperfine field of that order, which would split it.", "The remaining notes are on the crystal's structure and ground state.", "The ground state's two gaps alone don't show whether spin–orbit coupling has inverted the bands.", "Without a U, r²SCAN can turn an insulating oxide or halide with moments into a metal.", "The magnetic orders were compared without spin–orbit coupling, which is strong on Ru, and can change which is lowest.", "r²SCAN can give a metal moments that are too large, or that the real one lacks, and can choose the wrong order."], "caution": "Some of these results are doubtful; see the notes after them.", "values": {"sites": {"Pt": {"Vzz_1e21_V_per_m2": null}, "Ru": {"Vzz_1e21_V_per_m2": 14.5, "asymmetry": 0.15, "isotope": "101Ru", "quadrupole_coupling_size_MHz": 161, "highest_NQR_line_MHz": 48.1}, "O1": {"Vzz_1e21_V_per_m2": -16.1, "asymmetry": 0.13, "Vzz_axis": "along b", "isotope": "17O", "quadrupole_coupling_size_MHz": 9.95, "highest_NQR_line_MHz": 2.97}, "O2": {"Vzz_1e21_V_per_m2": -8.65, "asymmetry": 0.83, "Vzz_axis": "along a", "isotope": "17O", "quadrupole_coupling_size_MHz": 5.35, "highest_NQR_line_MHz": 1.45}}}, "structure": {"cell": {"a": 6.423, "b": 6.388, "c": 3.136}, "sites": [["Pt", "2a", 0, 0, 0], ["Ru", "2c", 0.5, 0, 0.5], ["O", "4h", 0.1944, 0, 0.5], ["O", "4i", 0, 0.3114, 0]], "relaxed_in": "r²SCAN", "starting_structure": "a calculated one from the Open Quantum Materials Database"}, "ground_state": {"method": "r²SCAN", "program": "dft", "energy_above_hull_meV_per_atom": 7, "magnetic_order": "antiferromagnetic"}, "notes_on_the_results": {"notes": ["In 10²¹ V/m², Vzz comes out as −17.7 (asymmetry 0.79) at Pt. That isn't given as a value, since it's what is left of large parts that cancel, on which our codes have disagreed.", "By Löwdin's projections, O1's p orbital along the axis of Vzz holds 1.87 electrons, and the two across it 1.52 each on average; O2's p orbital along the axis of Vzz holds 1.75 electrons, and the two across it 1.56 each on average. These counts move charge from anions to cations, so they compare only between sites with like neighbours, and to about 0.03 electron. In our tests such counts followed large changes of a gradient, but not always those of about 10%.", "At Ru, a coarser mesh of k-points may change the gradient by up to a quarter, or by 0.04 × 10²¹ V/m² where it is small.", "Where the asymmetry is near 1, Vzz's sign and axis say little.", "The remaining notes are on the crystal's structure and ground state.", "The crystal lies 7 meV per atom above another structure of this formula, one from Alexandria in space group I4_1md."]}, "run_times": {"this_property": ["r²SCAN single point with electric field gradients, 2 runs (12 atoms, spin-polarised): 27 s (9×9×9 k-mesh) and 40 s (1,372 k-points) on 16 vCPUs (AMD EPYC).", "r²SCAN single point (12 atoms, 9×9×9 k-mesh, spin-polarised): 29 s on 16 vCPUs (AMD EPYC).", "Together these used 26 vCPU-minutes."]}}